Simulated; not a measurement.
{"formula": "InBr2", "space_group": "Pnna", "property": "refractive index and optical absorption", "method": {"name": "r²SCAN+rVV10 by independent particles, moved to HSE06's gap, without excitons, local fields, phonons or spin–orbit coupling", "program": "dft", "known_error": "In our tests on 54 crystals with direct gaps over 1.2 eV, it missed the refractive index measured below the gap by 3% on average, while Abbe numbers were about a quarter too high, and absorption near the edge was often only half the measured."}, "notes": ["The onsets share the error of HSE06's gap. In our tests on 31 oxides and halides of Zn, Cd, Ga, In, Ge, Sn or Sb, HSE06's gap was nearly always narrower than the measured one, by 0.55 eV on average.", "The remaining notes are on the crystal's structure and ground state.", "The gap of a halide in r²SCAN+rVV10 is typically 25 to 35% too narrow, by our tests."], "values": {"refractive_index_at_long_wavelengths": 2.04, "electronic_permittivity": 4.14, "refractive_index_at_589_nm": 2.13, "refractive_index_at_589_nm_by_polarisation": {"along a": 2.16, "along b": 2.11, "along c": 2.13}, "birefringence_at_long_wavelengths": 0.047, "birefringence_at_589_nm": 0.059, "abbe_number": 13, "onset_of_direct_absorption_at_1_per_μm_eV": 3.24, "onset_above_band_gap_eV": 0.44, "onset_of_direct_absorption_at_10_per_μm_eV": 3.65, "direct_absorption_at_589_nm_per_μm": 0, "efficiency_of_an_ideal_solar_cell_0.5_μm_thick_by_direct_absorption_percent": 3.2}, "structure": {"cell": {"a": 7.909, "b": 10.144, "c": 10.335}, "sites": [["In", "4c", 0.25, 0, 0.1809], ["In", "4d", 0.6742, 0.25, 0.25], ["Br", "8e", 0.0031, 0.5498, 0.8218], ["Br", "8e", 0.1528, 0.6919, 0.4556]], "relaxed_in": "r²SCAN+rVV10", "starting_structure": "a calculated one from the Materials Project"}, "ground_state": {"method": "r²SCAN+rVV10", "program": "dft", "energy_above_hull_meV_per_atom": 29, "magnetic_order": "none"}, "notes_on_the_results": {"notes": ["Every transition is moved up by 0.54 eV, which makes the least direct gap 2.80 eV, as in HSE06. That is also its band gap.", "The transition across r²SCAN+rVV10's least direct gap, at Γ, is forbidden or nearly so: its Kane energy 2|p|²/m is under 0.01 eV. The first transition at that point whose mean Kane energy is 1 eV or more lies 1.49 eV higher.", "Direct absorption that is under 1 per μm, but can still matter in a thick piece, begins at the least direct gap of 2.80 eV.", "Some polarisation reaches 1 per μm at 3.03 eV, and at 3.28 eV all of them do, a spread of 0.25 eV. By axis, it is first reached at 3.28 eV along a, 3.03 eV along b and 3.26 eV along c.", "Up to 10 eV, the mean ε₂, smoothed, has peaks of 2.0 at 3.7 eV, 5.7 at 5.2 eV, 5.9 at 6.6 eV and 3.7 at 8.7 eV.", "Sunlight (AM1.5G) offers 3.1 mA/cm² above the band gap of 2.80 eV, of which a film 500 nm thick on a mirror, with no reflection at its front, absorbs 1.4. With only the radiative loss of a perfect absorber with that gap, a film's efficiency would be 3.2%."]}, "run_times": {"this_property": ["HSE06 single point with band energies (24 atoms, 12 k-points, bands at 7 k-points): 46 s on 32 vCPUs (AMD EPYC).", "r²SCAN+rVV10 single point with independent-particle optics, 2 runs (24 atoms, 24 k-points): 24 s (1 k-point for the optics, 48 empty bands) and 5.1 min (141 empty bands) on 16 vCPUs (AMD EPYC).", "Together these used 1.9 vCPU-hours."]}}